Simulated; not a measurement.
{"formula": "Ti3CuGa2", "space_group": "Cmmm", "property": "magnetic ground state among collinear orders", "method": {"name": "r²SCAN", "program": "dft", "known_error": "On metals with no moment on V to Ni or in an f shell in our tests, it told rightly whether a magnet has a net moment or is an antiferromagnet in 4 of 7, gave moments to 7 of 18 that have no magnetic order, and made weak magnets' moments several times too large. Its competing phases and elements may have used any of our builds. Put on one zero, their energies agreed within 0.13 meV per atom in nine of ten, but about one magnetic run in fifty ended in another state."}, "notes": ["The moments are spins alone, and a site's is that within a sphere whose radius is about 0.4 of its atom's shortest bond.", "A label such as Ti1 counts that element's sites, in the structure's order.", "r²SCAN can give a metal moments that are too large, or that the real one lacks, and can choose the wrong order."], "caution": "Some of these results are doubtful; see the notes after them.", "values": {"magnetic_order": "antiferromagnetic", "kind_of_order_is_decided_in_this_method": true, "net_moment_μB_per_formula_unit": 0.0, "site_moments_μB": {"Ti1": [0.75, -0.75], "Ti2": [0.8, -0.8]}, "list_of_orders": [{"order": "the ground state's order (spins opposed in none of the Ti1–Ti2 pairs at 2.78 Å, none of the Ti2–Ti2 pairs at 2.81 Å, all of the Ti1–Ti1 pairs at 3.90 Å, none at 3.94 Å and none of the Ti1–Ti2 pairs at 3.97 Å)", "energy_meV_per_magnetic_atom": -5.6}, {"order": "parallel spins", "energy_meV_per_magnetic_atom": 0}, {"order": "spins opposed in none of the Ti1–Ti2 pairs at 2.78 Å, all of the Ti2–Ti2 pairs at 2.81 Å, all of the Ti1–Ti1 pairs at 3.90 Å, none at 3.94 Å and all of the Ti1–Ti2 pairs at 3.97 Å", "energy_meV_per_magnetic_atom": 6.0}, {"order": "spins opposed in all of the Ti1–Ti2 pairs at 2.78 Å, none of the Ti2–Ti2 pairs at 2.81 Å, none of the Ti1–Ti1 pairs at 3.90 Å, none at 3.94 Å and all of the Ti1–Ti2 pairs at 3.97 Å (0.5 μB on Ti)", "energy_meV_per_magnetic_atom": 31}]}, "structure": {"cell": {"a": 3.942, "b": 11.889, "c": 3.891}, "sites": [["Ti", "2a", 0, 0, 0], ["Ti", "4i", 0, 0.3344, 0], ["Cu", "2c", 0.5, 0, 0.5], ["Ga", "4j", 0, 0.1612, 0.5]], "relaxed_in": "r²SCAN", "starting_structure": "a calculated one from the Alexandria database"}, "ground_state": {"method": "r²SCAN", "program": "dft", "energy_above_hull_meV_per_atom": 23}, "notes_on_the_results": {"notes": ["By their coarse meshes of k-points, the list's energies can be several meV off.", "Spins are parallel out to 2.81 Å, and opposed in all of the Ti1–Ti1 pairs at 3.89 Å and in all of the Ti2–Ti2 pairs at 3.89 Å. The spins form alternating (001) layers, 3.9 Å apart.", "This is the lowest state found from 15 collinear starts. The list's distances and energies, per Ti, are from rougher runs with fewer k-points, on the structure relaxed from parallel spins. With the two compared states relaxed and with the full k-points, this state lies 6.0 meV per Ti below parallel spins. The list leaves out further states, from +7.5 up."]}}